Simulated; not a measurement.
{"formula": "NaAsF6", "space_group": "R-3", "property": "phonon spectrum", "method": {"name": "harmonic phonons by finite displacements in r²SCAN", "program": "The DFT code for the forces and phonopy 4.13 for the interpolation, with our own scripts for the force constants and sums", "known_error": "In our tests of r²SCAN on insulators without moments, the highest optical frequency at Γ, without any longitudinal shift, was typically 1.3% from the measured one (91 crystals) and the entropy at 298 K 1.2% (62), with nine in ten within about 6 and 4%, but one soft polar mode was 30% too low."}, "notes": ["The force constants are from frozen waves at 4 distinct wavevectors, on a superlattice that is at least 10 Å across.", "The LO–TO splitting is from Born charges and ε∞ found by perturbation theory with r²SCAN.", "The optical frequencies at Γ are without the shift of the longitudinal modes.", "The sums over the modes are given whether or not the crystal survives to each temperature, and leave out anharmonicity and thermal expansion.", "An instability between the calculated wavevectors could be missed, as could a weak one to a uniform strain.", "The Debye temperature is that of a Debye spectrum with the same mean frequency, and can lie far from the usual one, which rests on the sound waves.", "Wavevectors q are in the reciprocal axes of the conventional cell.", "The remaining notes are on the crystal's structure and ground state.", "The gap of a halide in r²SCAN is typically 25 to 35% too narrow, by our tests."], "caution": "Some of these results are doubtful; see the notes after them.", "structure": {"cell": {"a": 5.154, "c": 14.157}, "sites": [["Na", "3a", 0, 0, 0], ["As", "3b", 0, 0, 0.5], ["F", "18f", 0.0112, 0.2806, 0.571]], "relaxed_in": "r²SCAN", "starting_structure": "a calculated one from the Materials Project"}, "values": {"has_imaginary_modes": false, "highest_frequency_cm-1": 745, "optical_frequencies_at_gamma_cm-1": [84, 84, 106, 180, 180, 182, 239, 239, 261, 361, 363, 363, 378, 382, 382, 568, 568, 676, 676, 679, 685], "highest_longitudinal_frequency_at_gamma_cm-1": 745, "frequencies_at_zone_boundary_cm-1": {"q = (0, 1/2, 1)": [35, 44, 56, 63, 79, 94, 175, 181, 188, 245, 246, 258, 352, 361, 365, 387, 392, 412, 567, 590, 678, 687, 688, 710], "q = (1/2, 0, 1/2)": [53, 55, 65, 68, 77, 82, 185, 193, 222, 238, 244, 246, 355, 362, 369, 377, 383, 408, 571, 578, 678, 680, 681, 729], "q = (0, 0, 3/2)": [64, 64, 64, 64, 72, 85, 183, 183, 233, 239, 239, 252, 363, 364, 364, 380, 380, 400, 568, 568, 677, 677, 680, 743]}, "dispersion_cm-1": {"(ζ, 0, 0)": {"ζ = 0": [0, 0, 0, 84, 84, 106, 180, 182, 206, 239, 243, 261, 361, 363, 363, 378, 382, 413, 568, 568, 676, 679, 685, 737], "ζ = 3/8*": [36, 53, 61, 66, 77, 90, 184, 190, 209, 239, 244, 253, 356, 361, 367, 378, 385, 410, 573, 574, 680, 681, 682, 727], "ζ = 3/4*": [32, 60, 62, 70, 80, 85, 183, 185, 217, 239, 243, 254, 354, 362, 365, 383, 392, 402, 572, 573, 677, 680, 691, 723], "ζ = 9/8*": [40, 55, 66, 70, 76, 90, 182, 182, 220, 239, 241, 258, 357, 363, 364, 382, 388, 401, 567, 573, 679, 680, 680, 736], "ζ = 3/2": [35, 44, 56, 63, 79, 94, 175, 181, 188, 245, 246, 258, 352, 361, 365, 387, 392, 412, 567, 590, 678, 687, 688, 710]}, "(ζ, ζ, 0)": {"ζ = 0": [0, 0, 0, 84, 84, 106, 180, 182, 206, 239, 243, 261, 361, 363, 363, 378, 382, 413, 568, 568, 676, 679, 685, 737], "ζ = 1/6*": [19, 48, 58, 68, 76, 96, 181, 189, 211, 239, 243, 254, 358, 363, 364, 378, 385, 411, 571, 573, 679, 680, 684, 729], "ζ = 1/4*": [32, 54, 59, 75, 77, 85, 181, 190, 210, 241, 243, 251, 355, 361, 364, 378, 392, 408, 573, 576, 679, 681, 690, 720], "ζ = 1/3*": [39, 50, 54, 75, 81, 84, 179, 189, 202, 244, 245, 252, 354, 361, 363, 381, 400, 402, 571, 582, 679, 683, 698, 707], "ζ = 1/2": [35, 44, 56, 63, 79, 94, 175, 181, 188, 245, 246, 258, 352, 361, 365, 387, 392, 412, 567, 590, 678, 687, 688, 710]}, "(0, 0, ζ)": {"ζ = 0": [0, 0, 0, 84, 84, 106, 180, 180, 210, 239, 239, 274, 361, 363, 363, 382, 382, 402, 568, 568, 676, 676, 679, 745], "ζ = 3/8*": [23, 23, 28, 82, 82, 103, 180, 180, 213, 239, 239, 272, 362, 363, 363, 382, 382, 401, 568, 568, 676, 676, 679, 745], "ζ = 3/4*": [42, 42, 51, 76, 76, 95, 181, 181, 220, 239, 239, 265, 362, 363, 363, 381, 381, 401, 568, 568, 677, 677, 679, 744], "ζ = 9/8*": [56, 56, 67, 70, 70, 88, 183, 183, 228, 239, 239, 257, 363, 364, 364, 381, 381, 400, 568, 568, 677, 677, 680, 744], "ζ = 3/2": [64, 64, 64, 64, 72, 85, 183, 183, 233, 239, 239, 252, 363, 364, 364, 380, 380, 400, 568, 568, 677, 677, 680, 743]}}, "density_of_states": {"bin_width_cm-1": 40, "percent_of_modes": [3, 15, 6, 0, 9, 5, 11, 0, 4, 17, 4, 0, 0, 0, 8, 0, 5, 9, 2]}, "mean_frequency_cm-1": 328, "mean_frequency_by_element_cm-1": {"Na": 186, "As": 351, "F": 348}, "debye_temperature_of_the_mean_frequency_K": 629, "widest_gap_cm-1": 154, "branch_groups": [{"branches": 6, "range_cm-1": [0, 106], "kinetic_energy_percent": {"F": 76, "As": 19}}, {"branches": 6, "range_cm-1": [175, 274], "kinetic_energy_percent": {"F": 55, "Na": 44}}, {"branches": 3, "range_cm-1": [352, 369], "kinetic_energy_percent": {"F": 98}}, {"branches": 3, "range_cm-1": [377, 413], "kinetic_energy_percent": {"F": 70, "As": 29}}, {"branches": 2, "range_cm-1": [567, 590], "kinetic_energy_percent": {"F": 100}}, {"branches": 4, "range_cm-1": [676, 745], "kinetic_energy_percent": {"F": 77, "As": 22}}], "zero_point_energy_meV_per_atom": 61.0, "vibrational_free_energy_meV_per_atom": {"50 K": 60, "100 K": 57, "200 K": 43, "298 K": 21, "600 K": -82, "1000 K": -275}, "vibrational_entropy_J_per_K_mol_atoms": {"50 K": 3.8, "100 K": 8.8, "200 K": 17.7, "298 K": 24.8, "600 K": 39.9, "1000 K": 52.1}, "isochoric_heat_capacity_J_per_K_mol_atoms": {"50 K": 5.3, "100 K": 9.6, "200 K": 16.0, "298 K": 19.5, "600 K": 23.2, "1000 K": 24.3}, "isochoric_specific_heat_at_298_K_J_per_g_K": 0.737, "mean_on_site_force_constant_N_per_m": {"Na": 52, "As": 854, "F": 190}, "rms_displacement_along_one_axis_at_298_K_Å": null, "rms_displacement_along_one_axis_at_0_K_Å": null, "rms_displacement_by_axis_at_298_K_Å": null}, "ground_state": {"method": "r²SCAN", "program": "dft", "energy_above_hull_meV_per_atom": 0, "magnetic_order": "none"}, "notes_on_the_results": {"notes": ["No mode is imaginary at the wavevectors that were calculated. Between them the interpolation dips to 7i cm⁻¹ in a few modes, which is probably its own error. Calculated directly at q = (0, 1/8, 1/4), where it gave 4i, the lowest mode is 13 cm⁻¹.", "The zone's boundary is listed only where a wave doubles the cell. The softest mode there has 52% of its kinetic energy on F, 37% on As and 11% on Na, and moves the atoms mostly perpendicular to c.", "The displacements are unsettled and may be far off, and the sums at 50 to 200 K are less sure than the rest, since they rest on the longest waves, which the interpolation makes too soft.", "The dispersion's lines are in the reciprocal axes of the conventional cell, and run from Γ up to the wave that doubles the primitive cell. A point with * is interpolated, which is least sure for the lowest branches, and can make a real mode imaginary. At ζ = 0 the longitudinal modes have their shift for that direction. Here the interpolation may well make the lowest modes too soft."]}, "run_times": {"this_property": ["r²SCAN single point, 44 runs: from 7 s (8 atoms, 128 k-points) to 27 s (16 atoms, 64 k-points) on 4 vCPUs (AMD EPYC), summing to 14 min.", "r²SCAN single point, 12 runs (64 atoms, 18 k-points): 23 to 32 s each on 16 vCPUs (AMD EPYC), summing to 5.2 min.", "r²SCAN DFPT permittivity and Born charges with their ground state (8 atoms, 98 k-points, further k-points of its own for the field's response): 6 s on 16 vCPUs (AMD EPYC).", "phonopy, phonon spectrum and thermal properties from given force constants (8 atoms): 4 s on 4 vCPUs (AMD EPYC).", "phonopy, phonon density of states from given force constants (8 atoms): 3 s on 4 vCPUs (AMD EPYC).", "phonopy, phonon dispersion from given force constants (8 atoms): 2 s on 4 vCPUs (AMD EPYC).", "Together these used 2.4 vCPU-hours."]}}